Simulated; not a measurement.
{"formula": "Tl2ZrI5Cl", "space_group": "I4mm", "property": "band gap", "method": {"name": "HSE06, without phonons or spin–orbit coupling, but for the values that name the coupling", "program": "dft", "known_error": "In our tests on ten halides of Tl or Pb, HSE06 without spin–orbit coupling missed the measured gap by 0.3 eV on average, either way."}, "notes": ["The change that spin–orbit coupling makes to the gap is from HSE06 made self-consistent with it.", "In our tests on five halides of Tl or Pb, HSE06's gap with the coupling was 0.4 to 1.0 eV narrower than the measured one.", "Coordinates of k are in the reciprocal axes of the conventional cell."], "caution": "The crystal's structure or ground state is in some doubt; see the notes after the results.", "values": {"band_gap_eV": 2.13, "gap_type": "indirect", "valence_top_at": "zone-boundary point k = (0.5, 0.5, 0)", "conduction_bottom_at": "Γ", "least_direct_gap_eV": 2.17, "least_direct_gap_at": "Γ", "band_gap_with_spin_orbit_eV": 1.92, "gap_type_with_spin_orbit": "direct, or nearly so", "least_direct_gap_with_spin_orbit_eV": 1.92}, "structure": {"cell": {"a": 8.097, "c": 10.501}, "sites": [["Tl", "4b", 0, 0.5, 0], ["Zr", "2a", 0, 0, 0.2276], ["I", "2a", 0, 0, 0.9588], ["I", "8c", 0.2502, 0.2502, 0.216], ["Cl", "2a", 0, 0, 0.4576]], "relaxed_in": "r²SCAN+rVV10", "starting_structure": "a calculated one from the Alexandria database"}, "ground_state": {"method": "r²SCAN+rVV10", "program": "dft", "energy_above_hull_meV_per_atom": 50, "band_gap_eV": 1.56, "band_gap_with_spin_orbit_eV": 1.38, "magnetic_order": "none"}, "notes_on_the_results": {"notes": ["The remaining notes are on the crystal's structure and ground state.", "The crystal's relaxation moved far from the starting structure.", "The crystal's strongest bonds, judged by their lengths, formed layers before its relaxation, and now form a three-dimensional network."]}, "run_times": {"this_property": ["HSE06 single point with band energies (9 atoms, 3×3×3 k-mesh, bands at 4 k-points): 51 s on 16 vCPUs (Intel Xeon).", "HSE06 single point (9 atoms, 16 k-points): 16 s on 16 vCPUs (Intel Xeon).", "HSE06+SOC single point (9 atoms, 16 k-points): 95 s on 16 vCPUs (Intel Xeon).", "Together these used 43 vCPU-minutes."]}}